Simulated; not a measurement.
{"formula": "BaAgScSe3", "space_group": "P2_1/m", "property": "doping limits", "method": {"name": "r²SCAN+rVV10 supercells of the charged native defects, at one k-point, corrected for their size, and set against HSE06's band edges", "program": "VASP 6.6.1, with our DFT code for the band edges and the permittivity, and pydefect 0.10.1 for the correction", "known_error": "Where two crystals' limits differed by 0.75 eV or more, the one with the lower value had reached the higher measured carrier density in 26 of 26 p-type pairs, mostly against three oxides, and 36 of 47 n-type ones, and in wide gaps the limits can be too hopeful by 0.7 eV or more."}, "notes": ["The limits are from vacancies of Ag, Ba, Sc and Se; interstitial Ag, Ba, Sc and Se; the antisites Se on Ag, Se on Ba, Se on Sc, Ag on Se, Ba on Se, Ba on Ag, Sc on Se, Sc on Ag, Sc on Ba, Ag on Ba, Ag on Sc and Ba on Sc. Net charges are in brackets, with any spin. With its electrons paired, each is taken at its usual charges, or, if it has none, at growing charges of both signs, up to one that is too great for it, and beyond 4 only as far as its ions' full charges lead. Unpaired electrons are tried where one of those states has a level for them. A listed state needn't be the defect's stable one anywhere in the gap, and at a high charge may include carriers that the host traps beside it. The supercell has 48 atoms, and its images lie 10.5 Å apart. There, at one mean-value k-point, away from Γ, VASP relaxed 134 defect structures with PBEsol, and then, with r²SCAN+rVV10, each defect's best at each charge that it held. A relaxation stops, often at its first step in the second functional, once it is predicted to gain under 4 meV more in the first or 8 meV in the second, and that gain is counted. One that runs out of steps may have up to 50 meV left. The size correction (after Kumagai and Oba) uses a static permittivity of 13.0 to 18.9 by axis.", "A limit is the Fermi level at which the first of these native defects costs nothing, and says nothing of whether a dopant dissolves or is shallow.", "The remaining notes are on the crystal's structure and ground state.", "r²SCAN+rVV10 puts Cu's and Ag's filled d levels too high, so such a compound's gap is typically 0.6 to 1.1 eV too narrow, and can close."], "caution": "Some of these results are doubtful; see the notes after them.", "values": {"host_band_gap_eV": 1.41, "p_type_limit_above_valence_band_eV": -0.38, "n_type_limit_below_conduction_band_eV": 0.42, "growth_for_these_limits": "the best for each doping"}, "structure": {"cell": {"a": 8.223, "b": 4.133, "c": 9.457, "beta": 107.6}, "sites": [["Ag", "2e", 0.0871, 0.25, 0.0933], ["Ba", "2e", 0.2249, 0.25, 0.7607], ["Sc", "2e", 0.6813, 0.25, 0.6533], ["Se", "2e", 0.1038, 0.25, 0.3732], ["Se", "2e", 0.544, 0.25, 0.3568], ["Se", "2e", 0.7278, 0.25, 0.9533]], "relaxed_in": "r²SCAN+rVV10", "starting_structure": "a calculated one from the Alexandria database"}, "ground_state": {"method": "r²SCAN+rVV10", "program": "our DFT code", "energy_above_hull_meV_per_atom": 0, "magnetic_order": "none"}, "notes_on_the_results": {"notes": ["Aligned by the mean electrostatic potential, HSE06's valence-band top lies 0.29 eV below r²SCAN+rVV10's, and its conduction-band bottom 0.25 eV above r²SCAN+rVV10's, whose gap is 0.87 eV with the supercell's settings. The chemical potentials are bounded by the crystal's competing phases, calculated in our DFT code with r²SCAN+rVV10 at 0 K. Any lower form of its own formula is ignored.", "p-type limit: −0.38 eV, counted from the valence-band top into the gap, and so inside the band. Only with the Fermi level there would interstitial Ag (+) cost nothing. This is in the growth that favours p-type doping most, with chemical potentials, counted from the elements at 0 K, of −0.17 eV for Ag, −4.65 eV for Ba, −4.90 eV for Sc and −0.14 eV for Se, in equilibrium with solid BaSc₂Se₄ (structure by analogy), solid BaSe from the Materials Project and solid BaSe₃ from the Materials Project. The limit depends on how stable solid BaSc₂Se₄ really is, for which only a predicted structure was used.", "In that growth, with the Fermi level at the valence-band top, the formation energies, in the order in which the donors would pin it, are 0.38 eV for interstitial Ag (+), 1.02 eV for Sc on Ag (2+), 2.10 eV for Se on Ag (3+), 2.13 eV for interstitial Sc (3+), 1.76 eV for the Se vacancy (2+), 2.81 eV for Ag on Se (3+), 5.08 eV for Sc on Se (5+), 1.05 eV for Se on Ag (+), 4.43 eV for Ba on Se (4+), 1.23 eV for Se on Sc (+), 1.39 eV for Sc on Ba (+), 2.82 eV for Se on Ba (2+), 2.87 eV for Ag on Se (2+, spin 1/2), 4.31 eV for Ba on Se (3+, spin 1/2), 5.75 eV for Sc on Se (4+, spin 1/2), 3.04 eV for interstitial Ba (2+), 5.07 eV for Sc on Se (3+), 4.15 eV for Ba on Se (2+), 2.13 eV for Ag on Se (+), 2.14 eV for the Se vacancy (+, spin 1/2), 2.28 eV for Se on Ba (+, spin 1/2), 2.83 eV for Ba on Ag (+), 6.66 eV for Sc on Se (2+, spin 1/2) and 8.07 eV for Sc on Se (+, spin 1). Where a defect costs more at a greater charge, by these energies it never takes that charge with the Fermi level in the gap. Interstitial Ag (+) has 4 Se at 2.59 to 2.69 Å.", "n-type limit: 0.42 eV, counted from the conduction-band bottom into the gap. With the Fermi level there, the Ag vacancy (−) costs nothing. This is in the growth that favours n-type doping most, with chemical potentials, counted from the elements at 0 K, of 0.00 eV for Ag, −4.31 eV for Ba, −4.38 eV for Sc and −0.48 eV for Se, in equilibrium with elemental Ag, solid BaSc₂Se₄ (structure by analogy) and solid BaSe from the Materials Project.", "In that growth, with the Fermi level at the conduction-band bottom, the formation energies, in the order in which the acceptors would pin it, are −0.42 eV for the Ag vacancy (−), −0.59 eV for Ag on Sc (2−), −0.56 eV for the Ba vacancy (2−), −0.43 eV for the Sc vacancy (3−), 0.13 eV for Ag on Ba (−), 1.13 eV for Se on Ba (4−), 1.01 eV for Se on Ba (3−, spin 1/2), 0.34 eV for Ag on Sc (−, spin 1/2), 0.74 eV for the Sc vacancy (2−, spin 1/2), 0.79 eV for Se on Ba (2−), 2.12 eV for Se on Sc (3−), 0.76 eV for Ba on Sc (−), 1.80 eV for interstitial Se (2−), 2.01 eV for Se on Sc (2−, spin 1/2), 1.71 eV for Se on Ba (−, spin 1/2), 1.86 eV for interstitial Se (−, spin 1/2) and 1.91 eV for Se on Sc (−). Where a defect costs more at a greater charge, by these energies it never takes that charge with the Fermi level in the gap. For Ba on Se (2−) there is only a rough estimate from PBEsol, by which it would pin the Fermi level later. Around the Ag vacancy (−), its 4 nearest Se (at first 2.61 to 2.85 Å away) move about 0.05 Å inwards, and its 2 nearest Ag (at first 2.81 Å away) move about 0.15 Å inwards.", "Se on Ag (2+), Se on Ba (4+), Se on Ba (3+), Se on Sc (3+) and Se on Sc (2+) are left out, since each doesn't hold that charge here, and takes electrons from the valence band or from distant atoms. The Se vacancy (2−), the Se vacancy (−), Se on Sc (5−), Se on Sc (4−), Ag on Se (−), Ba on Se (4−), Ba on Se (3−) and Sc on Se (−) are left out, since each doesn't hold that charge here, and gives electrons to the conduction band or to distant atoms. Whether a defect holds a charge was tested only in PBEsol or r²SCAN, so a state that is left out might be held with the Fermi level between r²SCAN's band edge and HSE06's. The p-type limit lies beyond r²SCAN's own band edge, so such a state could pin the Fermi level sooner. A hole or an electron in a wide orbital that is made of a band's own states is taken to move with that band's edge from r²SCAN to HSE06. The formation energies above include that change, which is 0.58 eV for Se on Ba (2+), 0.29 eV for Se on Ba (+, spin 1/2), 0.25 eV for Sc on Se (+, spin 1), 0.25 eV for Sc on Se (4+, spin 1/2), 0.29 eV for the Sc vacancy (2−, spin 1/2) and 0.29 eV for Se on Ba (−, spin 1/2).", "Another form of this crystal is 4 meV per atom lower, so this one may be unstable to a distortion that this supercell can't hold."]}, "run_times": {"this_property": ["Our DFT code, r²SCAN single point, 2 runs (12 atoms): 12 s (36 k-points) and 22 s (120 k-points) on 4 vCPUs (AMD EPYC).", "Our DFT code, r²SCAN single point with band energies (12 atoms, 80 k-points, bands at 141 k-points): 20 s on 16 vCPUs (AMD EPYC).", "Our DFT code, r²SCAN single point with band energies (12 atoms, 80 k-points, bands at 21 k-points): 25 s on 4 vCPUs (AMD EPYC).", "Our DFT code, HSE06 single point with band energies (12 atoms, 48 k-points, bands at 1 k-point): 3.1 min on 16 vCPUs (AMD EPYC).", "Our DFT code, r²SCAN single point with band energies (12 atoms, 70 k-points, bands at 4 k-points): 17 s on 4 vCPUs (AMD EPYC).", "Our DFT code, r²SCAN DFPT Γ-point phonons, permittivity and Born charges with their ground state (12 atoms, 80 k-points, further k-points of its own for the field's response): 2.4 min on 16 vCPUs (AMD EPYC).", "pydefect, finite-size charge corrections, 176 runs: 2 to 3 s each on 4 vCPUs, summing to 6.2 min.", "Its runs, timed or not, include those on the perfect crystal, and any on an element, but not those behind its hull of competing phases."]}}